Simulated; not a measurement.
{"formula": "TiNiIr2", "space_group": "P4/mmm", "property": "optical response and colour of a metal", "method": {"name": "r²SCAN", "program": "dft", "known_error": "In our tests on 21 metals, its reflectance near 633 nm missed the measured one by 4 percentage points in the median, but by 19 to 28 in copper, TiN and AuAl₂, and in an earlier test by 38 in VN."}, "notes": ["The spectrum is that of independent particles, without local fields or spin–orbit coupling. The free electrons' damping isn't calculated, but taken as 0.1 eV. The transitions between bands are smeared by 0.1 eV, and their lifetimes, which would smooth peaks and dips, are left out.", "A reflectance is a flat surface's at normal incidence, and the colour is that of its mirror reflection in daylight. They and ε are means over polarisations. The film is free-standing and has that mean ε, and the sunlight is AM1.5G. The sphere is far smaller than the wavelength, and a value for a range is a mean over photon energy.", "The lowest plasmon is taken as the first energy at which ε₁ rises through zero with an ε₂ under 2, or under 5 if that zero is sharp."], "structure": {"cell": {"a": 3.843, "c": 3.625}, "sites": [["Ti", "1a", 0, 0, 0], ["Ni", "1c", 0.5, 0.5, 0], ["Ir", "2e", 0, 0.5, 0.5]], "relaxed_in": "r²SCAN", "starting_structure": "a calculated one from the Alexandria database"}, "values": {"unscreened_plasma_energy_of_free_electrons_eV": 5.25, "least_unscreened_plasma_energy_over_polarisations_eV": 4.38, "polarisation_of_plasmon_and_onset": "across c", "lowest_plasmon_eV": null, "interband_onset_eV": null, "reflectance_percent": {"450 nm": 68, "550 nm": 64, "633 nm": 61, "650 nm": 62}, "permittivity_at_633_nm": {"ε1": 13, "ε2": 42}, "interband_ε2": {"0.5 eV": 38, "0.75 eV": 39, "1 eV": 34, "1.25 eV": 31, "1.5 eV": 39, "2 eV": 41, "3 eV": 31, "5 eV": 8.1}, "colour_CIELAB": {"L*": 84, "a*": -2, "b*": -3, "C*": 4}, "sunlight_absorbed_by_an_opaque_piece_percent": 37, "daylight_through_a_10_nm_film_percent": 8, "width_of_hyperbolic_range_eV": 0.0, "absorption_of_a_small_sphere_in_water_um2_per_um3": {"400 to 700 nm": 6.2, "700 to 1350 nm": 3.0}, "mean_interband_ε2_from_800_to_2500_nm": 36}, "ground_state": {"method": "r²SCAN", "program": "dft", "energy_above_hull_meV_per_atom": 4, "magnetic_order": "none"}, "notes_on_the_results": {"notes": ["The free electrons' plasma energy is 5.25 eV (5.6 across c and 4.4 along c). The plasmon is given for light polarised across c, where the crystal conducts best. That polarisation's ε₁ first rises through zero at 1.14 eV, but with an ε₂ of 32 that is too damped to count as a plasmon. That polarisation has no plasmon up to 24 eV.", "Up to 8 eV, the mean ε₂ of the transitions between bands has local peaks of 39 at 0.7 eV and 49 at 2.4 eV. For light polarised across c, the ε₂ of the transitions between bands is already over 1 at 0.3 eV, the lowest energy that is looked at, so no onset is given.", "At 633 nm, depending on the polarisation, it reflects 60% across c and 63% along c, a contrast of 3 points.", "The absorption of a small sphere of it in water has no strong, clear peak between 0.5 and 5 eV, but rises to 54 μm² per μm³ by 5 eV. The sphere's plasmon needs ε₁ near −3.5 and a small ε₂.", "From 0.64 eV to 1.13 eV, ε₁ is negative for one polarisation and positive for another, and that is the widest of several such stretches. But to count as hyperbolic it has to be larger in size than ε₂ in both, and no such range is 0.05 eV wide. Within that stretch it comes nearest at 0.69 eV, where ε is −18 + 58i across c and 8.1 + 26i along c."]}, "run_times": {"this_property": ["r²SCAN single point with independent-particle optics (4 atoms, 1,024 k-points, 38 empty bands): 3.9 min on 4 vCPUs (AMD EPYC)."]}}